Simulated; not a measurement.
{"formula": "ScAl3N4", "space_group": "Cm", "property": "point defect", "of": {"defect": "Mg on Al's site", "site": ["Al", "2a", 0.2402, 0, 0.8994]}, "method": {"name": "r²SCAN supercell at one k-point, searched from several starting structures in PBEsol, corrected for its size, and set against HSE06's band edges", "program": "VASP 6.6.1, with our DFT code for the band edges and the permittivity, and pydefect 0.10.1 for the correction", "known_error": "Twenty-four acceptors' levels were 0.26 eV from measured ones on average, and mostly too deep; formation energies were 0.5 eV off for Schottky and Frenkel pairs, nearly all in halides, and a like calculation of neutral oxygen vacancies was 0.8 eV off."}, "notes": ["The remaining notes are on the crystal's structure and ground state.", "The gap in r²SCAN is typically 20 to 30% too narrow, by our tests."], "caution": "Some of these results are doubtful; see the notes after them.", "structure": {"cell": {"a": 11.564, "b": 3.205, "c": 5.596, "beta": 118.94}, "sites": [["Sc", "2a", 0, 0, 0], ["Al", "2a", 0.2402, 0, 0.8994], ["Al", "2a", 0.4946, 0, 0.4882], ["Al", "2a", 0.7479, 0, 0.4151], ["N", "2a", 0.052, 0, 0.6956], ["N", "2a", 0.3007, 0, 0.2941], ["N", "2a", 0.5628, 0, 0.2479], ["N", "2a", 0.7946, 0, 0.7943]], "relaxed_in": "r²SCAN", "starting_structure": "an ordered model of a disordered alloy, made by putting other elements into a structure from the Materials Project or the Crystallography Open Database and relaxing it with the learned potential PET-OMat"}, "values": {"host_band_gap_eV": 5.03, "stable_charges": [0, -1], "transition_levels": [{"charges": "0/-1", "above_valence_band_eV": 1.1, "below_conduction_band_eV": 3.93}], "formation_energy_with_fermi_level_at_valence_band_top_eV": {"+1": 2.53, "0": 1.66, "-1": 2.76}, "formation_energy_with_fermi_level_in_mid_gap_eV": 0.25, "growth_for_these_energies": {"favours_the_defect": "most", "chemical_potentials_from_elements_at_0_K_eV": {"Mg": -0.85, "Al": -2.23}, "in_equilibrium_with": ["the phases into which the crystal would decompose, in its place", "N₂ gas at 1000 K and 1 bar", "solid ScN from the Materials Project", "solid Mg₃N₂ from the Materials Project"]}, "unpaired_electrons": {"0": 1, "-1": 0}, "capture_of_a_carrier": {"charge_before": 0, "captures": "electron", "zero_phonon_line_eV": 3.93, "relaxation_energy_eV": 0.42, "mean_phonon_energy_meV": 74, "huang_rhys_factor": 5.7, "classical_barrier_to_nonradiative_capture_eV": 7.31, "emission_peak_if_radiative_eV": 3.51, "emission_width_at_300_K_eV": 0.44}}, "ground_state": {"method": "r²SCAN", "program": "our DFT code", "energy_above_hull_meV_per_atom": 157, "magnetic_order": "none"}, "notes_on_the_results": {"notes": ["Charges from +1 to −1 were calculated, in a supercell of 72 atoms whose images lie 9.6 Å apart. There, at one mean-value k-point, away from Γ, VASP relaxed eleven defect structures with PBEsol, and then, with r²SCAN, the best at each charge that the defect held. A relaxation stops, often at its first step in the second functional, once it is predicted to gain under 4 meV more in the first or 8 meV in the second, and that gain is counted. One that runs out of steps may have up to 50 meV left. The size correction (after Kumagai and Oba) uses a static permittivity of 9.0 to 10.9 by axis. Of three sites it is on the one that is lowest at a charge of −1, by 0.04 and 0.17 eV in PBEsol. Its other charges were started only there, and on another site its levels may differ.", "Aligned by the mean electrostatic potential, HSE06's valence-band top lies 0.70 eV below r²SCAN's, and its conduction-band bottom 0.05 eV above r²SCAN's, whose gap is 4.28 eV with the supercell's settings. Unless it is said below, a deep level stays put while those edges move, so its depth changes by that edge's shift.", "At a charge of −1, it has 4 N at 2.06 to 2.12 Å, where Al had 4 N at 1.91 to 1.97 Å. At a charge of 0, with one unpaired electron and 45% of the atoms' spin on one N, it has 4 N at 2.05 to 2.14 Å, where Al had 4 N at 1.91 to 1.97 Å.", "These energies put the crystal 157 meV per atom above its competing phases of other formulas, so it is taken as level with them, which narrows the chemical potentials' range or fixes them.", "At a charge of 0 the defect can capture an electron from the conduction-band bottom, which frees 3.93 eV. The atoms then move, by 0.9 amu^½ Å in mass-weighted distance, and give 0.42 eV to phonons, so the emission peaks at 3.51 eV. Of that relaxation, 0.18 eV is the correction for the cell's size, mostly for the ions' polarisation beyond it. The motion and its forces are only those within the cell. By the forces that set off that motion, the phonons' mean energy is 74 meV, and so the Huang–Rhys factor is 5.7. That makes the band 0.41 eV wide at half its height in the cold, and 0.44 eV at 300 K. The two states' parabolas cross 7.3 eV up, which is the classical barrier to capture without light. Any error in HSE06's gap passes into these energies. Stiff modes rule the phonons' mean energy, so the Huang–Rhys factor is a lower bound. The electron is taken from its band's edge, though by this method it first traps itself in this crystal, by 0.18 eV, which would lower the zero-phonon line by as much. In our tests in GaN, this method's emission peaks were 0.15 to 0.9 eV too low.", "N₂ is taken as no richer than at 1000 K and 1 bar, and all else is at 0 K. With the Fermi level less than 2.27 eV below the conduction-band bottom its energy is below zero, so it would form until it had pushed the Fermi level back. No growth is in equilibrium with so unstable a crystal. Its own atoms' chemical potentials are on average 0.16 eV higher than those that are used, and one element's may be several times that, which would shift the formation energies, but not the levels.", "Only the nearest neighbours are listed, so longer bonds may be left out. HSE06 often makes so wide a gap too narrow, by a few tenths of an eV or, in the widest, by over 2 eV, so levels may lie further from one edge or both than is given, and one just inside the true gap may be missed. The edges' error also passes into the formation energies of charged states, and of those with a shallow or localised carrier."]}, "run_times": {"this_property": ["Our DFT code, r²SCAN single point (8 atoms, 96 k-points): 5 s on 4 vCPUs (AMD EPYC).", "Our DFT code, HSE06 single point with band energies (8 atoms, 72 k-points, bands at 6 k-points): 33 s on 16 vCPUs (AMD EPYC).", "Our DFT code, r²SCAN single point with band energies (8 atoms, 225 k-points, bands at 4 k-points): 9 s on 4 vCPUs (AMD EPYC).", "Our DFT code, r²SCAN DFPT Γ-point phonons, permittivity and Born charges with their ground state (8 atoms, 96 k-points, further k-points of its own for the field's response): 12 s on 16 vCPUs (AMD EPYC).", "pydefect, finite-size charge corrections, 18 runs: 2 to 4 s each on 4 vCPUs (Intel Xeon), summing to 41 s.", "Its runs, timed or not, include those on the perfect crystal, and any on an element, but not those behind its hull of competing phases."]}}